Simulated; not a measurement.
{"formula": "TiBe12", "space_group": "I4/mmm", "property": "relaxed structure and ground state", "method": {"name": "revPBE", "program": "dft", "in_general": "The crystal is relaxed with density functional theory in a plane-wave PAW code, using revPBE, a GGA functional, with spin. DFT starts from a learned potential's guess (PET-MAD or PET-OMat) where that lies near the starting structure, and from the starting structure too where the guess goes far. A few collinear magnetic orders are tried wherever a moment survives, and the relaxation keeps the starting symmetry unless such an order lowers it. All this is at 0 K, for perfectly ordered crystals, without zero-point energy, spin–orbit coupling, a Hubbard U or long-range dispersion forces."}, "structure": {"cell": {"a": 7.371, "c": 4.186}, "sites": [["Ti", "2a", 0, 0, 0], ["Be", "8f", 0.25, 0.25, 0.25], ["Be", "8i", 0.351, 0, 0], ["Be", "8j", 0.2826, 0.5, 0]], "relaxed_in": "revPBE", "starting_structure": "a calculated one from the Materials Project", "before_relaxation": {"space_group": "I4/mmm", "cell": {"a": 7.325, "c": 4.164}, "sites": [["Ti", "2a", 0, 0, 0], ["Be", "8f", 0.25, 0.25, 0.25], ["Be", "8i", 0.3508, 0, 0], ["Be", "8j", 0.2829, 0.5, 0]]}}, "values": {"volume_Å3_per_atom": 8.75, "density_g_per_cm3": 2.28, "formation_energy_eV_per_atom": -0.143, "band_gap_eV": 0.0, "magnetic_order": "none"}, "notes_on_the_results": {"notes": ["Relaxed TiBe₁₂: space group I4/mmm, 13 atoms in the primitive cell, 8.75 Å³ per atom, 2.28 g/cm³", "Neighbours: Ti has 20 Be (4 at 2.59, 8 at 2.64 and 8 at 2.81 Å). Be1 has 10 Be (2 at 2.09, 4 at 2.13 and 4 at 2.25 Å) and 2 Ti at 2.81 Å [icosahedron]. Be2 has 13 Be at 2.20 to 2.61 Å and 1 Ti at 2.59 Å. Be3 has 10 Be at 2.13 to 2.35 Å and 2 Ti at 2.64 Å [distorted icosahedron].", "Formation energy: −0.143 eV per atom, from hcp Ti (space group P6_3/mmc) and hcp Be (space group P6_3/mmc).", "Magnetism: no moments. No lower state came from starting with parallel or opposed spins.", "Band gap (revPBE): none, so it is a metal. The density of states at the Fermi level, averaged over about 0.1 eV, is 0.24 per eV per atom."]}, "run_times": {"this_calculation": ["revPBE single point, 7 runs: from 3 s (13 atoms, 320 k-points, light settings) to 24 s (13 atoms, 768 k-points) on 4 vCPUs, summing to 50 s.", "revPBE single point, 2 runs (26 atoms, spin-polarised, light settings): 4 s (180 k-points) and 4 s (160 k-points) on 16 vCPUs (AMD EPYC).", "revPBE relaxation (13 atoms, 360 k-points, 6 steps): 6 s on 4 vCPUs (AMD EPYC).", "revPBE relaxation (13 atoms, 768 k-points, 6 steps): 5 s on 16 vCPUs (AMD EPYC).", "revPBE single point with band energies (13 atoms, 384 k-points, bands at 195 k-points): 46 s on 4 vCPUs (Intel Xeon).", "Together these used 10 vCPU-minutes."]}}